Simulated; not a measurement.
{"formula": "Ge", "space_group": "Fd-3m", "property": "a dopant's or impurity's charge states, levels and formation energy", "of": {"defect": "interstitial Mg"}, "series": ["Guests between the atoms in Ge (Fd-3m)", "Mg between the atoms in different crystals"], "results": {"r²SCAN": {"method": {"name": "r²SCAN supercell at one k-point, searched from several starting structures in PBEsol, corrected for its size, and set against HSE06's band edges, with the energies of the states that are stable or nearly so from a larger supercell of 128 atoms at four k-points", "program": "VASP 6.6.1 for the supercells and the alignment of the band edges, and our DFT code for the host's permittivities, gap in HSE06 and competing phases, with our own scripts for the search, the relaxations and the size correction", "known_error": "As it's run here, against 10 measured levels of interstitials (all in Si or Ge), this method was 0.08 eV off on average, or 7% of the gap (18% at worst), where guessing mid-gap is 27% off. Any that it didn't find in the gap (2) count as at its edge. That passed our mark. For impurities of all sorts it missed our pass mark in Ge, since it lacked over a fifth of the levels and it often mistook the change from one guest to another: 29 levels were 24% of the gap off on average, and mostly too high. The tests of the method as it's run here weren't blind: the calculation, and our rules for which values count, were refined after results on those cases had been seen, though nothing was fitted to them. Formation energies were checked only for 8 interstitial 3d metals in Si, and were 0.43 eV (16%) from measured ones on average, and mostly too low.", "formation_energies": "They are VASP's, all lowered by 0.03 eV, which is our DFT code's difference from it on single points at a charge of +2, each with its own elements. That is because VASP's PAW files here are lighter."}, "values": {"host_band_gap_in_HSE06_eV": 0.76, "stable_charges": [2, 1, 0], "further_charges_may_be_stable": true, "transition_levels": [{"charges": "+2/+1", "rests_on": "a hydrogen-like model with r²SCAN's band mass", "above_valence_band_eV": 0.75, "below_conduction_band_eV": 0.01, "kind": "shallow donor"}, {"charges": "+1/0", "rests_on": "a hydrogen-like model with r²SCAN's band mass", "above_valence_band_eV": 0.76, "below_conduction_band_eV": 0.0, "kind": "shallow donor"}], "formation_energy_with_fermi_level_at_valence_band_top_eV": {"+2": 1.66, "+1": 2.41, "0": 3.17}, "formation_energy_with_fermi_level_in_mid_gap_eV": 2.42, "growth_for_these_energies": {"favours_the_defect": "most", "chemical_potentials_from_elements_at_0_K_eV": {"Mg": -0.53}, "in_equilibrium_with": ["solid Mg₂Ge from the Materials Project"]}}, "bader_charges": {"method": "Bader's partition of r²SCAN's density in our DFT code, on VASP's structures and spins, in units of e. They are usually much smaller than formal charges.", "by_the_cell's_charge": {"+2": {"guest": 1.64, "nearest_neighbours": [{"element": "Ge", "count": 10, "mean_charge": -0.15, "in_the_perfect_crystal": 0.0}]}}}, "second_code": {"method": "Our DFT code repeated the stable states in r²SCAN as single points on VASP's structures and spins, with its own PAW files and its own energies of the elements. It then searched each for a lower electronic state, with the spin free and the atoms held. The structures, the band edges, any change in a larger supercell and any hydrogen-like estimate are taken from the first calculation, so those aren't checked.", "formation_energy_from_the_elements_in_mid_gap": {"VASP_eV": 1.92, "dft_eV": 1.89, "difference_as_percent": -1.4}, "search_by_charge": {"+2": "It found no state more than 0.05 eV lower."}}}, "HSE06": {"method": {"name": "HSE06 supercell at one k-point, with the atoms relaxed from where r²SCAN left them after a search in PBEsol, and corrected for its size, with r²SCAN's changes of energy in a larger supercell of 128 atoms at four k-points", "program": "Our DFT code, after the semilocal runs in VASP 6.6.1, with our own scripts for the search, the relaxations and the size correction", "known_error": "As it's run here, against 9 measured levels of interstitials (all in Si or Ge), this method was 0.13 eV off on average, or 12% of the gap (28% at worst), where guessing mid-gap is 26% off. Any that it didn't find in the gap (2) count as at its edge. That missed our pass mark, since it lacked over a fifth of the levels. It gave no value for 1 more. For impurities of all sorts it missed our pass mark in Ge, since it lacked over a fifth of the levels and it often mistook the change from one guest to another: 30 levels were 24% of the gap off on average, and mostly too high. The tests of the method as it's run here weren't blind: the calculation, and our rules for which values count, were refined after results on those cases had been seen, though nothing was fitted to them."}, "values": {"host_band_gap_eV": 0.76, "stable_charges": [2, 1, 0], "further_charges_may_be_stable": true, "transition_levels": [{"charges": "+2/+1", "above_valence_band_eV": 0.69, "below_conduction_band_eV": 0.07, "doubt": "One of its states may have a widely spread carrier, so it is less sure"}, {"charges": "+1/0", "above_valence_band_eV": null, "below_conduction_band_eV": null}]}}, "DD-RSH-CAM": {"method": {"name": "DD-RSH-CAM supercell at one k-point, with the atoms relaxed from where r²SCAN left them after a search in PBEsol, and corrected for its size, with r²SCAN's changes of energy in a larger supercell of 128 atoms at four k-points", "program": "Our DFT code, after the semilocal runs in VASP 6.6.1, with our own scripts for the search, the relaxations and the size correction", "known_error": "As it's run here, against 9 measured levels of interstitials (all in Si or Ge), this method was 0.23 eV off on average, or 20% of the gap (54% at worst), and mostly too high, where guessing mid-gap is 26% off. Any that it didn't find in the gap (2) count as at its edge. That missed our pass mark, since it lacked over a fifth of the levels. It gave no value for 1 more. For impurities of all sorts it missed our pass mark in Ge, since it lacked over a fifth of the levels and it often mistook the change from one guest to another: 30 levels were 23% of the gap off on average, and mostly too high. The tests of the method as it's run here weren't blind: the calculation, and our rules for which values count, were refined after results on those cases had been seen, though nothing was fitted to them."}, "values": {"host_band_gap_eV": 0.71, "stable_charges": [2, 1, 0], "further_charges_may_be_stable": true, "transition_levels": [{"charges": "+2/+1", "above_valence_band_eV": 0.56, "below_conduction_band_eV": 0.15, "doubt": "One of its states may have a widely spread carrier, so it is less sure"}, {"charges": "+1/0", "above_valence_band_eV": null, "below_conduction_band_eV": null}]}}}, "agreement": "The functionals r²SCAN, HSE06 and DD-RSH-CAM agree that this defect can turn positive (a donor level), and that it is stable at a charge of +2, +1 and 0. A level counts here however deep it is, and needn't dope the crystal. Further charges may be stable in each. The one level that can be compared is (+2/+1): r²SCAN, HSE06 and DD-RSH-CAM put it 99%, 91% and 79% of the way up their gaps, and differ by 20% of the gap. In r²SCAN it is taken as shallow, with a hydrogen-like model's depth. Levels that aren't settled in HSE06 and DD-RSH-CAM are left out of this comparison, and may differ more. These results aren't independent: the hybrids start from r²SCAN's structures and spins, or from each other's, and try no other charge, and r²SCAN takes HSE06's band edges.", "formation_energy_from_the_elements_in_mid_gap": {"about": "The guest comes from its element at 0 K, and any atom that it replaces returns to its own, so no compound limits their chemical potentials. The Fermi level is in the middle of HSE06's gap, and each method has its own lowest charge there. The elements have r²SCAN's structures and magnetic orders in each method, but for weak moments and moves worth under 0.05 eV, and any change that r²SCAN found in a larger supercell is added in each. Unless it's noted otherwise, the r²SCAN and rev-vdW-DF2 values are VASP's, shifted by our DFT code's difference from it on single points in r²SCAN. The HSE06 value comes from the same code and supercells as its levels, with no dispersion forces. The rev-vdW-DF2 value comes from single points in VASP on r²SCAN's structures and spins, at each charge within 0.5 eV of the lowest in r²SCAN. HSE06's and rev-vdW-DF2's formation energies haven't been checked against measurements.", "r²SCAN": {"program": "VASP, shifted towards our DFT code", "charge": 2, "energy_eV": 1.89}, "HSE06": {"program": "our DFT code", "charge": 2, "energy_eV": 1.88, "by_charge_with_fermi_level_at_valence_band_top_eV": {"+2": 1.12, "+1": 1.81}}, "rev-vdW-DF2": {"program": "VASP, shifted towards our DFT code", "charge": 2, "energy_eV": 1.85}, "agreement": {"on_the_sign": "they agree", "spread_eV": 0.04, "spread_as_percent_of_the_mean_size": 2}}, "explaining_quantities": {"about": "These are for the first supercell, and the charges that came out stable, except those whose energy is only an estimate. Each functional relaxes from the last one's structure, and stops once it's predicted to gain under 8 meV more (16 in r²SCAN, after its first step), so distances may be a few hundredths of an Å off its own minimum, or still the last one's. One k-point can split bonds that should be equal, by as much as 6% for a soft centre in a narrow gap, and so a splitting of that size doesn't show a real distortion. A guest's move off its site may be false too. Orbitals are Kohn–Sham ones at the supercell's one k-point, which misses the band edges, and count from that functional's own valence-band top with no correction for the cell's charge, so they aren't transition levels. The nearest atoms needn't all be bonded.", "host_band_edges_on_r²SCAN's_structure_with_the_mean_potentials_aligned": {"r²SCAN": {"valence_band_top_eV": 0.0, "conduction_band_bottom_eV": 0.39}, "HSE06": {"valence_band_top_eV": -0.14, "conduction_band_bottom_eV": 0.62}}, "host_static_permittivity_in_r²SCAN_principal_values": [17.6, 17.6, 17.6], "r²SCAN": {"moments_and_shares": "within VASP's atomic spheres", "by_charge": {"+2": {"nearest_atoms_Å": {"Ge": [2.58, 2.58, 2.59, 2.6, 2.89, 2.89, 2.9, 2.9, 2.9, 2.91]}, "largest_move_of_a_host_atom_Å": 0.15, "the_cell's_moment_μB": 0, "highest_filled_orbital": {"eV": -0.3, "percent_on_the_guest": 0}, "lowest_empty_orbital": {"eV": 0.79, "percent_on_the_guest": 7}}}}, "HSE06": {"moments_and_shares": "Hirshfeld's and Voronoi's, in our DFT code", "by_charge": {"+2": {"nearest_atoms_Å": {"Ge": [2.59, 2.59, 2.6, 2.61, 2.88, 2.89, 2.89, 2.89, 2.89, 2.9]}, "largest_move_of_a_host_atom_Å": 0.16, "the_cell's_moment_μB": 0, "highest_filled_orbital": {"eV": -0.37, "percent_on_the_guest": 0}, "lowest_empty_orbital": {"eV": 1.13, "percent_on_the_guest": 11}}, "+1": {"nearest_atoms_Å": {"Ge": [2.61, 2.61, 2.61, 2.61, 2.83, 2.87, 2.87, 2.88, 2.88, 2.89]}, "largest_move_of_a_host_atom_Å": 0.15, "the_cell's_moment_μB": 1, "moment_on_the_guest_μB": 0.09, "highest_filled_orbital": {"eV": 0.76, "percent_on_the_guest": 11}, "lowest_empty_orbital": {"eV": 1.25, "percent_on_the_guest": 9}}}}, "DD-RSH-CAM": {"moments_and_shares": "Hirshfeld's and Voronoi's, in our DFT code", "by_charge": {"+2": {"nearest_atoms_Å": {"Ge": [2.59, 2.59, 2.61, 2.61, 2.88, 2.88, 2.89, 2.89, 2.89, 2.9]}, "largest_move_of_a_host_atom_Å": 0.16, "the_cell's_moment_μB": 0, "highest_filled_orbital": {"eV": -0.33, "percent_on_the_guest": 0}, "lowest_empty_orbital": {"eV": 0.98, "percent_on_the_guest": 12}}, "+1": {"no_atom_moved_in_this_functional": true, "nearest_atoms_Å": {"Ge": [2.61, 2.61, 2.62, 2.62, 2.84, 2.87, 2.87, 2.87, 2.88, 2.88]}, "largest_move_of_a_host_atom_Å": 0.17, "the_cell's_moment_μB": 1, "moment_on_the_guest_μB": 0.09, "highest_filled_orbital": {"eV": 0.69, "percent_on_the_guest": 11}, "lowest_empty_orbital": {"eV": 1.1, "percent_on_the_guest": 9}}}}}, "structure": {"host": {"relaxed_in": "r²SCAN", "relaxed_by": "our DFT code", "origin_choice": 2, "cell": {"a": 5.676}, "sites": [["Ge", "8a", 0.125, 0.125, 0.125]], "starting_structure": "a measured one from the Crystallography Open Database"}, "defect_in_r²SCAN": {"supercell_vectors_Å": [[8.515, -8.515, 0.0], [8.515, 0.0, 8.515], [0.0, -8.515, 8.515]], "the_16_nearest_atoms_from_the_guest_by_charge_Å": {"+2": [["Ge", -1.48, 1.48, 1.5], ["Ge", 1.49, -1.48, 1.5], ["Ge", -1.5, -1.51, -1.49], ["Ge", 1.51, 1.5, -1.49], ["Ge", 0.0, 0.0, -2.89], ["Ge", 0.01, 2.89, 0.0], ["Ge", -2.9, -0.02, 0.01], ["Ge", -0.01, -2.9, 0.01], ["Ge", 2.9, 0.01, 0.0], ["Ge", 0.0, 0.0, 2.91], ["Ge", -1.43, 1.43, -4.26], ["Ge", 1.44, -1.44, -4.25], ["Ge", -1.43, 4.26, -1.42], ["Ge", -4.27, 1.43, -1.42], ["Ge", 1.44, -4.27, -1.42], ["Ge", 4.27, -1.44, -1.42]]}}}, "notes": {"on all the methods": ["Charges from +2 to 0 were calculated, in a supercell of 54 atoms whose images lie 12.0 Å apart. There, at one mean-value k-point, away from Γ, VASP relaxed nine defect structures with PBEsol, and then, with r²SCAN, the best at each charge that the defect held. A relaxation stops, often at its first step in the second functional, once it is predicted to gain under 4 meV more in the first or 8 meV in the second (16 after its first step), and that gain is counted. One that runs out of steps may have up to 50 meV left. The size correction (after Kumagai and Oba) uses a static permittivity of 17.6. Across a direct gap of only 0.35 eV that permittivity may be too large, and so the correction too small. Of the structures in PBEsol, 4 began from random places, at a charge of +2. Where PBEsol left other forms near the best there, the lowest few were relaxed in r²SCAN too. That stage found no clearly lower state that is counted.", "Only its likeliest places and some random ones were calculated, so a lower one may have been missed.", "A guest that takes a host atom's site, and leaves that atom between the others, can count as this defect too, but the search often misses such forms. The values aren't compared with those of the two as separate defects, which may cost less.", "Only the nearest neighbours are listed, so longer bonds may be left out.", "Every value leaves out spin–orbit coupling, which in r²SCAN narrows the host's gap by 0.09 eV (26%).", "The host was relaxed with its symmetry kept. On a coarser k-mesh that both codes took, VASP's gap with the supercell's PAW files differs from our DFT code's in HSE06 by −0.033 eV (−4.3%), and in DD-RSH-CAM by −0.028 eV (−4.0%).", "DD-RSH-CAM's share of exact exchange comes from the electronic permittivity in r²SCAN, and wasn't made self-consistent. Fitted to the screening in the random-phase approximation on r²SCAN's bands, its inverse range is 1.20 Å⁻¹.", "On r²SCAN's lattice Ge's conduction-band bottom lies at Γ in r²SCAN, and in HSE06 the valleys at Γ and L are level to within 0.01 eV. A shallow donor's estimate takes the mass at Γ, which is much lighter, so it is too shallow.", "The search can still miss a lower structure. In 91 settled defects of a random sample, twelve further random starting structures at each charge that they held lowered the least energy at some Fermi level by over 0.1 eV in 11, in r²SCAN's first supercell. The median of those falls was 0.4 eV (17% of the gap), and the largest 1.9 eV. Counting unstable charges too, 27 of 424 states fell by over 0.1 eV. This record's values include no such further random structures.", "To scale any error here, 0.1 eV is 13% of this crystal's gap in HSE06. The tests and other runs of ours that the methods' notes cite mostly used earlier builds of the programs."], "on r²SCAN": ["Aligned by the mean electrostatic potential, HSE06's valence-band top lies 0.14 eV below r²SCAN's, and its conduction-band bottom 0.23 eV above r²SCAN's, whose gap is 0.39 eV with the supercell's settings. Unless it is said below, a deep level stays put while those edges move, so its depth changes by that edge's shift.", "With r²SCAN, VASP also relaxed the states that are stable or nearly so in a larger supercell, of 128 atoms whose images lie 16.1 Å apart, and corrected them likewise. That changed their energies by −0.02 eV at +2. In that cell they and the perfect crystal were last relaxed with four k-points in place of one, which by itself changed their energies by up to 0.01 eV. The results include those changes, while the structures are the first cell's. Any other charge takes the change of the nearest one that was repeated. Counting from the valence-band top, the first cell alone gave (+2/+1) shallow, under 0.01 eV from the conduction-band bottom by a hydrogen-like model; (+1/0) shallow, under 0.01 eV from the conduction-band bottom by a hydrogen-like model.", "The level (+2/+1) is shallow: no deeper state of its electron was found by a search that began in PBEsol, and a hydrogen-like model with a calculated band mass of 0.047 free-electron masses binds it by under 0.01 eV. The level (+1/0) is shallow: no deeper state of its electron was found by a search that began in PBEsol, and a hydrogen-like model with a calculated band mass of 0.047 free-electron masses binds it by under 0.01 eV.", "At a charge of +2, it has 10 Ge at 2.58 to 2.91 Å.", "From its element at 0 K, whatever else that would form, it costs 0.53 eV less.", "No run was made at a negative charge, since the search stops where PBEsol shows no level of the defect's own for more electrons, so such a state isn't ruled out.", "The chemical potentials rest on energies at 0 K in r²SCAN, by our DFT code, of the elements, the host and any competing phases, each relaxed within its symmetry and searched for lower magnetic states in small cells. Those phases were picked from lists of known and predicted crystals by earlier calculations and learned potentials' estimates, so one may have been missed. Unmeasured cells that seem to be only the host with a little of the guest weren't counted.", "With so narrow a gap in r²SCAN the bands are far from parabolic, so the band mass is rough, and so is a shallow level's depth."], "on HSE06": ["Our DFT code then relaxed the perfect cell and two of the defect's structures in HSE06, on the same lattice. The perfect cell's atoms hardly moved. The valence-band top is the perfect cell's highest level, moved by HSE06's step from its k-point to the true top, and the gap of 0.8 eV is HSE06's by our DFT code.", "A carrier is widely spread in the hybrid. Such an electron's level is less sure.", "At each structure's end our DFT code searched for a lower electronic state, with the net spin free. The atoms were held in that search, so it can miss a state that is lower only once they have moved. For the states that count it found none more than 0.03 eV lower.", "With r²SCAN, VASP also relaxed the states that are stable or nearly so in a larger supercell, of 128 atoms whose images lie 16.1 Å apart, and corrected them likewise. That changed their energies by −0.02 eV at +2. In that cell they and the perfect crystal were last relaxed with four k-points in place of one, which by itself changed their energies by up to 0.01 eV. HSE06 wasn't run in that cell, and its energies at those charges are given the same changes. Any other charge takes the change of the nearest one that was repeated.", "As the Fermi level rises through the gap, the defect's charge goes from +2 to +1, then 0. (+2/+1) lies 0.69 eV above the valence-band top and 0.07 eV below the conduction-band bottom. (+1/0) isn't settled: at a charge of 0, a further electron may well be held like the one before it, but this method can't show by how much. It isn't known whether the defect can turn negative.", "Counting from the valence-band top, the study from r²SCAN's energies, in the same gap, has (+2/+1) shallow, under 0.01 eV from the conduction-band bottom by a hydrogen-like model; (+1/0) shallow, under 0.01 eV from the conduction-band bottom by a hydrogen-like model.", "At a charge of +2, it has 10 Ge at 2.59 to 2.90 Å. At a charge of +1, with one unpaired electron and 56% of the atoms' spin on six Ge and one Mg, it has 10 Ge at 2.61 to 2.89 Å.", "The defect's own relaxation in HSE06 gained 0.00 eV at +2 and 0.01 eV at +1. At a charge of +1 a carrier has a wide orbital, which in so small a cell gains up to 0.11 eV too much by exchange with itself, so it may be bound that much less."], "on DD-RSH-CAM": ["Our DFT code then relaxed the perfect cell and two of the defect's structures in DD-RSH-CAM, on the same lattice. The perfect cell's atoms hardly moved. The valence-band top is the perfect cell's highest level, moved by DD-RSH-CAM's step from its k-point to the true top, and the gap of 0.7 eV is DD-RSH-CAM's by our DFT code. DD-RSH-CAM's share of exact exchange falls from 100% at short range to 6% at long range, which is the inverse of the crystal's electronic permittivity, and is half way between at 0.4 Å.", "A carrier is widely spread in the hybrid. Such an electron's level is less sure.", "At each structure's end our DFT code searched for a lower electronic state, with the net spin free. The atoms were held in that search, so it can miss a state that is lower only once they have moved. For the states that count it found none more than 0.03 eV lower.", "With r²SCAN, VASP also relaxed the states that are stable or nearly so in a larger supercell, of 128 atoms whose images lie 16.1 Å apart, and corrected them likewise. That changed their energies by −0.02 eV at +2. In that cell they and the perfect crystal were last relaxed with four k-points in place of one, which by itself changed their energies by up to 0.01 eV. DD-RSH-CAM wasn't run in that cell, and its energies at those charges are given the same changes. Any other charge takes the change of the nearest one that was repeated.", "As the Fermi level rises through the gap, the defect's charge goes from +2 to +1, then 0. (+2/+1) lies 0.56 eV above the valence-band top and 0.15 eV below the conduction-band bottom. (+1/0) isn't settled: at a charge of 0, a further electron may well be held like the one before it, but this method can't show by how much. It isn't known whether the defect can turn negative.", "Counting from the valence-band top, the study from r²SCAN's energies, in HSE06's gap of 0.8 eV, has (+2/+1) shallow, under 0.01 eV from the conduction-band bottom by a hydrogen-like model; (+1/0) shallow, under 0.01 eV from the conduction-band bottom by a hydrogen-like model.", "At a charge of +2, it has 10 Ge at 2.59 to 2.90 Å. At a charge of +1, with one unpaired electron and 50% of the atoms' spin on six Ge and one Mg, it has 10 Ge at 2.61 to 2.88 Å.", "The defect's own relaxation in DD-RSH-CAM gained 0.01 eV at +2 and 0.00 eV at +1. At a charge of +1 a carrier has a wide orbital, which in so small a cell gains up to 0.10 eV too much by exchange with itself, so it may be bound that much less."]}, "run_times": ["HSE06 single point, with a search for lower states, in our DFT code (54 atoms): 10 s on one H200.", "HSE06 relaxation, with a search for lower states, in our DFT code (54 atoms): 12 s on one H200.", "HSE06 band edges of the host in our DFT code (2 atoms): 6 s on 16 vCPUs (AMD EPYC).", "HSE06 relaxation, with a search for lower states, in our DFT code, 2 runs (55 atoms): 323 to 698 s each on 8 vCPUs (AMD EPYC).", "DD-RSH-CAM single point, with a search for lower states, in our DFT code (54 atoms): 21 s on one H200.", "DD-RSH-CAM relaxation, with a search for lower states, in our DFT code (54 atoms): 12 s on one H200.", "DD-RSH-CAM band edges of the host in our DFT code (2 atoms): 5 s on 16 vCPUs (AMD EPYC).", "DD-RSH-CAM relaxation, with a search for lower states, in our DFT code, 2 runs (55 atoms): 398 to 1,113 s each on 8 vCPUs (AMD EPYC).", "HSE06 single point of a reference in our DFT code (2 atoms): 17 s on 8 vCPUs (AMD EPYC).", "r²SCAN single point, with a search for lower states, in our DFT code, 2 runs (54 to 55 atoms): 26 to 52 s each on 8 vCPUs (AMD EPYC, Intel Xeon).", "r²SCAN single point of a reference in our DFT code (2 atoms): 6 s on 8 vCPUs (Intel Xeon)."]}